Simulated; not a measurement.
{"material": "amorphous SiO₂/largely crystalline HfO₂ with an oxide layer of 75% Ta and 25% Mo", "family": "dipole layers between amorphous silica and largely crystalline hafnia", "design": {"dopant": "Mo", "codopant": "Ta", "share": 75}, "added_cations_1e14_per_cm2": {"Mo": 1.81, "Ta": 5.44}, "method": "Learned potentials made this structure. NEP89 quenched the two films, and PET-MAD relaxed them, and then, with every mass set to 25 u, melted the middle of the stack at 5000 K, held it at 3200 K for 4.5 ps, cooled it to 1400 K in 9 ps and then to 100 K, and relaxed it. r²SCAN at 500 eV (PAW, Γ point, dipole correction) then relaxed it for up to 12 steps, towards 0.12 eV/Å. Atoms tagged 0 stayed where the potentials put them, and those tagged 2 moved as one body. The undoped stacks' and crystalline oxides' values were calculated beforehand in the DFT code, with the same PAW files. A threshold shift is the vacuum step of a blank, which is the same stack with a layer of HfO₂, less this stack's.", "check_against_measurements": "This method missed its check: for six elements, differences between mean shifts were 0.32 V off, where 0.25 was allowed and predicting no change gives 0.44. That supports a large change's direction, and not its size. The other quantities are unchecked. No measured shift was compared for Mo.", "limits": "There is no silicon channel, gate metal or fixed charge, and the layer was put at the interface by hand. The potentials have no explicit long-range electrostatics. PET-MAD's energies favour large dipoles more than r²SCAN's do, so it probably exaggerates differences between layers. The slab's free faces can set its gap. The melt's height is fixed by an assumed volume for each oxide, which the added thickness mostly repeats.", "note": "This is one small glass. Its step scatters from glass to glass by 0.6 to 1.2 V, depending on the layer, so only the mean of many is a prediction. A state's shares are as the DFT code divides it among the atoms, and another division would give other shares.", "zero_of_the_shifts": "The blank only adds HfO₂ to HfO₂, which should shift nothing, yet its vacuum step lies 0.26 ± 0.05 V from that of the stack with no layer, for an unknown cause. So the zero of these shifts is unsure by about that much, and those from the blank were mostly more negative than the measured ones.", "threshold_shift_of_all_cells_V": {"mean": -0.332, "standard_error": 0.071, "cells": 123, "mean_from_the_stack_with_no_layer": -0.061}, "r2SCAN": {"vacuum_step_hafnia_less_silica_eV": -1.456, "slab_gap_eV": 2.783, "highest_filled_state_shares": {"O": 0.95, "Si": 0.0, "Hf": 0.04, "Ta": 0.01, "Mo": 0.0}, "lowest_empty_state_shares": {"O": 0.37, "Si": 0.03, "Hf": 0.0, "Ta": 0.03, "Mo": 0.57}, "threshold_shift_V": -0.366, "largest_force_left_eV_per_angstrom": 0.099, "dopants": {"Mo": {"effective_coordination_number": 4.67, "oxygen_bond_angstrom": 1.843, "share_of_its_oxygens_on_Si": 0.5, "share_of_its_oxygens_on_Hf": 0.3}, "Ta": {"effective_coordination_number": 4.97, "oxygen_bond_angstrom": 1.938, "share_of_its_oxygens_on_Si": 0.28, "share_of_its_oxygens_on_Hf": 0.48}}, "Si_O_Si_bridges": 42, "oxygens_on_one_Si": 12, "O_O_bonds": 0}, "structure_from_the_learned_potentials": {"cell_angstrom": [10.5, 10.5, 30.0], "elements": "O O Si O O O O O O Si Si Si Si O O Si O Si O O O Si Si O O Si O O Si O O O O Si O Si Si O O Si O O O O O O O O Si O O O Si O O O O Si Si Si Si O Si Si O O O O O Si O O Hf O O Hf O Hf Hf O O O Hf Hf O O Hf O Hf O Hf O O O Hf O Hf O O O O O Hf O O O O O O O O O O O O O O O O Hf O O Hf Hf O O O Hf O O Hf Hf O O O Hf O O Hf Hf O Hf Hf Hf O O O O Ta Mo Ta Ta O O O O O O O O Ta O Ta O O Mo O O O O O Ta O", "tags": "11001001010010001110111011101010100111100110100101100101011000010011101021212121212121112222221211111221222211121111211111121122221122221221212211111111111111111111111111111", "positions_angstrom": [[1.417, 2.164, 13.751], [4.255, 8.484, 9.946], [0.344, 5.976, 6.24], [9.718, 9.804, 5.429], [3.216, 4.532, 9.912], [4.152, 6.838, 7.927], [7.251, 0.693, 5.313], [10.042, 5.621, 12.701], [0.529, 8.757, 7.548], [6.96, 10.1, 11.476], [0.458, 9.596, 8.92], [3.5, 6.407, 6.5], [7.193, 5.496, 10.559], [6.832, 5.11, 6.79], [0.654, 3.058, 7.972], [5.507, 4.121, 6.659], [6.924, 10.155, 9.838], [9.927, 9.498, 11.563], [7.873, 5.792, 9.119], [6.113, 8.684, 7.933], [1.25, 3.892, 11.695], [4.715, 3.93, 9.664], [0.701, 6.717, 12.477], [4.323, 5.068, 6.044], [0.38, 0.248, 12.028], [3.152, 9.406, 10.728], [4.15, 2.147, 12.917], [5.189, 3.599, 8.167], [0.627, 2.065, 9.283], [5.562, 2.706, 5.787], [8.167, 4.422, 11.253], [8.28, 10.356, 7.517], [6.283, 0.976, 11.971], [6.818, 10.139, 8.2], [4.544, 0.043, 5.397], [2.472, 4.868, 11.312], [4.139, 3.613, 13.613], [6.133, 8.963, 12.32], [9.775, 9.259, 9.952], [5.759, 1.071, 5.95], [3.595, 9.379, 7.548], [6.971, 6.713, 11.608], [4.908, 2.555, 10.429], [9.48, 6.137, 7.17], [3.428, 3.429, 15.093], [8.721, 3.647, 7.521], [3.735, 7.748, 5.538], [1.805, 9.324, 9.855], [0.486, 8.895, 5.914], [9.964, 2.272, 10.381], [10.466, 8.135, 12.231], [1.92, 6.02, 6.718], [4.563, 8.34, 8.352], [9.674, 2.852, 12.741], [1.916, 9.595, 5.469], [5.695, 5.013, 10.314], [0.292, 7.362, 5.344], [6.101, 7.417, 12.792], [4.795, 1.484, 11.596], [8.717, 0.44, 6.045], [3.476, 9.358, 5.919], [0.119, 4.393, 5.762], [10.071, 3.192, 6.756], [9.055, 4.348, 12.585], [9.642, 1.796, 6.044], [0.574, 0.648, 8.544], [1.828, 1.916, 10.421], [3.904, 0.295, 10.987], [3.463, 4.658, 12.578], [8.234, 5.179, 7.658], [8.457, 9.923, 12.039], [5.866, 0.78, 7.546], [6.6, 6.02, 23.16], [8.313, 5.85, 19.046], [4.852, 7.134, 22.869], [6.642, 7.089, 19.084], [6.599, 4.647, 24.632], [4.788, 4.688, 20.476], [1.353, 3.357, 24.26], [3.198, 8.616, 20.465], [3.102, 4.648, 24.631], [6.686, 0.541, 21.065], [8.352, 8.607, 24.256], [2.986, 1.899, 19.417], [1.354, 9.862, 22.673], [1.098, 8.387, 18.596], [8.212, 4.546, 20.594], [10.116, 5.585, 21.003], [3.1, 6.02, 23.158], [3.101, 9.897, 24.632], [10.102, 0.774, 23.156], [10.101, 4.65, 24.633], [3.102, 2.207, 24.687], [6.602, 7.456, 24.685], [1.43, 9.519, 20.471], [1.353, 4.611, 22.676], [10.164, 6.992, 19.166], [8.296, 4.871, 16.345], [5.074, 5.965, 18.968], [7.153, 0.043, 16.312], [9.976, 10.255, 17.325], [8.35, 4.612, 22.677], [8.352, 3.356, 24.26], [10.17, 8.391, 20.747], [10.102, 2.208, 24.684], [3.101, 7.456, 24.683], [4.852, 1.885, 22.87], [10.102, 7.459, 24.684], [10.182, 6.654, 17.107], [5.633, 4.173, 13.871], [6.338, 8.526, 17.588], [8.35, 9.861, 22.672], [6.48, 8.557, 20.446], [10.056, 0.476, 20.838], [5.542, 4.739, 16.341], [3.062, 0.587, 21.024], [8.351, 7.136, 22.868], [3.026, 5.774, 21.002], [6.486, 3.394, 20.683], [6.654, 1.889, 19.361], [0.635, 5.121, 18.757], [4.925, 0.612, 19.081], [10.102, 1.527, 18.869], [6.601, 0.771, 23.159], [6.608, 2.534, 17.461], [0.066, 2.736, 17.214], [10.101, 9.9, 24.626], [1.353, 8.607, 24.256], [4.851, 9.858, 22.675], [1.353, 1.888, 22.869], [8.404, 9.672, 20.553], [1.465, 4.518, 20.575], [4.852, 4.609, 22.674], [6.602, 2.206, 24.686], [6.602, 9.898, 24.631], [4.852, 8.604, 24.258], [0.755, 4.415, 15.542], [8.351, 1.887, 22.868], [3.101, 0.771, 23.16], [5.104, 9.927, 16.571], [1.351, 7.136, 22.868], [4.792, 9.744, 20.596], [10.101, 6.022, 23.16], [4.852, 3.356, 24.258], [4.694, 3.16, 18.887], [1.492, 0.404, 18.873], [3.362, 9.592, 17.494], [2.778, 9.011, 12.299], [4.872, 3.033, 16.917], [8.291, 9.426, 17.084], [1.643, 2.634, 15.803], [10.102, 4.829, 16.951], [8.566, 8.371, 18.794], [1.038, 2.672, 19.827], [1.716, 6.311, 11.244], [2.803, 2.764, 17.392], [8.72, 2.916, 19.519], [6.766, 6.868, 14.222], [4.521, 7.106, 13.103], [4.747, 1.33, 16.119], [3.105, 8.142, 13.901], [6.619, 5.876, 21.032], [1.566, 9.578, 17.05], [3.192, 3.338, 20.776], [1.534, 0.793, 16.076], [0.711, 2.122, 12.023], [1.876, 8.674, 15.456], [1.729, 6.811, 13.736], [8.14, 4.366, 13.886], [8.167, 0.454, 18.95], [4.448, 9.014, 14.966], [6.877, 5.141, 15.006], [8.639, 8.357, 15.85]]}, "structure_after_r2SCAN": {"cell_angstrom": [10.5, 10.5, 30.0], "elements": "O O Si O O O O O O Si Si Si Si O O Si O Si O O O Si Si O O Si O O Si O O O O Si O Si Si O O Si O O O O O O O O Si O O O Si O O O O Si Si Si Si O Si Si O O O O O Si O O Hf O O Hf O Hf Hf O O O Hf Hf O O Hf O Hf O Hf O O O Hf O Hf O O O O O Hf O O O O O O O O O O O O O O O O Hf O O Hf Hf O O O Hf O O Hf Hf O O O Hf O O Hf Hf O Hf Hf Hf O O O O Ta Mo Ta Ta O O O O O O O O Ta O Ta O O Mo O O O O O Ta O", "tags": "11001001010010001110111011101010100111100110100101100101011000010011101021212121212121112222221211111221222211121111211111121122221122221221212211111111111111111111111111111", "positions_angstrom": [[1.346, 2.367, 13.615], [4.261, 8.51, 9.941], [0.344, 5.976, 6.24], [9.718, 9.804, 5.429], [3.103, 4.577, 9.734], [4.152, 6.838, 7.927], [7.251, 0.693, 5.313], [9.92, 5.674, 12.517], [0.529, 8.757, 7.548], [6.919, 10.194, 11.452], [0.458, 9.596, 8.92], [3.5, 6.407, 6.5], [7.081, 5.578, 10.489], [6.832, 5.11, 6.79], [0.654, 3.058, 7.972], [5.507, 4.121, 6.659], [6.913, 10.212, 9.822], [9.874, 9.565, 11.556], [7.87, 5.818, 9.099], [6.113, 8.684, 7.933], [1.138, 3.977, 11.538], [4.639, 4.037, 9.606], [0.612, 6.757, 12.368], [4.323, 5.068, 6.044], [0.329, 0.32, 12.001], [3.162, 9.483, 10.658], [4.045, 2.202, 12.85], [5.189, 3.599, 8.167], [0.598, 2.065, 9.247], [5.562, 2.706, 5.787], [7.932, 4.433, 11.232], [8.28, 10.356, 7.517], [6.238, 1.073, 11.932], [6.818, 10.139, 8.2], [4.544, 0.043, 5.397], [2.352, 4.939, 11.13], [4.061, 3.727, 13.412], [6.054, 9.067, 12.254], [9.76, 9.298, 9.944], [5.759, 1.071, 5.95], [3.595, 9.379, 7.548], [6.911, 6.831, 11.5], [4.88, 2.732, 10.468], [9.48, 6.137, 7.17], [3.284, 3.716, 14.867], [8.721, 3.647, 7.521], [3.735, 7.748, 5.538], [1.813, 9.336, 9.813], [0.486, 8.895, 5.914], [9.896, 2.293, 10.29], [10.395, 8.197, 12.216], [1.92, 6.02, 6.718], [4.563, 8.34, 8.352], [9.566, 2.912, 12.62], [1.916, 9.595, 5.469], [5.56, 5.213, 10.18], [0.292, 7.362, 5.344], [6.019, 7.516, 12.677], [4.753, 1.573, 11.54], [8.717, 0.44, 6.045], [3.476, 9.358, 5.919], [0.119, 4.393, 5.762], [10.071, 3.192, 6.756], [8.921, 4.397, 12.494], [9.642, 1.796, 6.044], [0.574, 0.648, 8.544], [1.774, 1.947, 10.395], [3.908, 0.389, 10.847], [3.412, 4.735, 12.339], [8.234, 5.179, 7.658], [8.406, 9.998, 12.03], [5.866, 0.78, 7.546], [6.415, 6.403, 22.805], [8.134, 6.201, 18.732], [4.666, 7.516, 22.514], [6.467, 7.418, 18.758], [6.414, 5.03, 24.277], [4.612, 5.036, 20.123], [1.168, 3.739, 23.905], [3.013, 8.968, 20.165], [2.917, 5.03, 24.276], [6.488, 0.914, 20.713], [8.166, 8.989, 23.901], [2.786, 2.242, 19.109], [1.169, 10.244, 22.318], [0.923, 8.698, 18.331], [8.034, 4.886, 20.248], [9.939, 5.945, 20.656], [2.915, 6.403, 22.802], [2.915, 10.28, 24.277], [9.916, 1.156, 22.801], [9.916, 5.032, 24.278], [2.916, 2.589, 24.332], [6.416, 7.839, 24.33], [1.242, 9.853, 20.156], [1.167, 4.994, 22.321], [9.978, 7.337, 18.848], [8.123, 5.128, 16.244], [4.9, 6.3, 18.614], [6.965, 0.364, 15.994], [9.811, 10.576, 17.028], [8.164, 4.994, 22.322], [8.166, 3.739, 23.905], [9.961, 8.741, 20.44], [9.916, 2.591, 24.329], [2.915, 7.839, 24.328], [4.666, 2.268, 22.514], [9.916, 7.842, 24.329], [10.024, 6.983, 16.782], [5.571, 4.236, 13.693], [6.197, 8.841, 17.274], [8.164, 10.244, 22.317], [6.302, 8.914, 20.105], [9.866, 0.832, 20.498], [5.325, 5.049, 16.105], [2.918, 0.942, 20.687], [8.165, 7.519, 22.513], [2.842, 6.131, 20.639], [6.316, 3.761, 20.332], [6.485, 2.233, 19.016], [0.464, 5.438, 18.425], [4.788, 0.881, 18.674], [9.923, 1.836, 18.547], [6.416, 1.153, 22.804], [6.43, 2.833, 17.099], [-0.096, 3.031, 16.9], [9.915, 10.282, 24.271], [1.167, 8.989, 23.901], [4.666, 10.241, 22.32], [1.167, 2.271, 22.514], [8.211, 10.009, 20.21], [1.294, 4.865, 20.244], [4.667, 4.992, 22.319], [6.417, 2.589, 24.33], [6.416, 10.28, 24.276], [4.666, 8.987, 23.903], [0.613, 4.705, 15.244], [8.166, 2.27, 22.513], [2.916, 1.154, 22.805], [4.926, 10.236, 16.343], [1.166, 7.519, 22.512], [4.61, 10.087, 20.248], [9.915, 6.404, 22.805], [4.667, 3.738, 23.903], [4.543, 3.442, 18.589], [1.317, 0.725, 18.574], [3.178, 9.825, 17.238], [2.747, 9.127, 12.214], [4.665, 3.31, 16.61], [8.116, 9.757, 16.754], [1.478, 2.917, 15.544], [9.98, 5.151, 16.66], [8.401, 8.705, 18.465], [0.861, 3.007, 19.511], [1.603, 6.389, 11.098], [2.634, 3.08, 17.133], [8.544, 3.249, 19.185], [6.72, 6.99, 14.09], [4.452, 7.173, 12.988], [4.52, 1.607, 15.812], [3.02, 8.214, 13.784], [6.435, 6.239, 20.684], [1.397, 9.855, 16.755], [3.012, 3.697, 20.447], [1.417, 1.065, 15.845], [0.611, 2.198, 11.92], [1.709, 8.887, 15.201], [1.67, 6.842, 13.605], [8.1, 4.428, 13.854], [7.982, 0.781, 18.607], [4.326, 9.156, 14.819], [6.761, 5.272, 14.852], [8.52, 8.73, 15.504]]}, "run_times": ["melt and quench of 2 cells with the learned potential PET-MAD, 64 runs (173 atoms): 2,261 to 5,002 s each on 4 vCPUs (AMD EPYC, Intel Xeon).", "r²SCAN relaxation, 128 runs (173 atoms): 143 to 1,154 s each on 16 vCPUs (AMD EPYC, Intel Xeon).", "HSE06 single point, 4 runs (173 atoms): 465 to 1,065 s each on 16 vCPUs (AMD EPYC, Intel Xeon)."]}